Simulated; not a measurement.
{"formula": "(H3O)NO3", "space_group": "Pna2_1", "property": "band gap under pressure", "method": {"name": "r²SCAN+rVV10, from cells of slightly less and more volume with the shape and atoms relaxed, at 0 K", "program": "dft", "known_error": "In our tests of r²SCAN on nine mostly stiff crystals without moments, the gap's dE/d ln V was on average 1.0 eV from the measured one and its dE/dP 7 meV per GPa, though a soft crystal's error per GPa can be many times that."}, "notes": ["Its molecules, chains or layers are only weakly bound to one another, so the modulus, and any slope per GPa, is rough.", "The remaining notes are on the crystal's structure and ground state.", "In a crystal of molecules, the gap in r²SCAN+rVV10 was typically 35 to 45% narrower than by G₀W₀ in our tests."], "caution": "Some of these results are doubtful; see the notes after them.", "values": {"gap_slope_with_pressure_meV_per_GPa": -10.0, "gap_slope_with_log_volume_eV": 0.17, "least_direct_gap_slope_with_log_volume_eV": 0.04, "hydrostatic_bulk_modulus_GPa": 16.8}, "structure": {"cell": {"a": 6.065, "b": 8.47, "c": 5.391}, "sites": [["N", "4a", 0.201, 0.0927, 0], ["H", "4a", 0.0823, 0.2468, 0.3237], ["H", "4a", 0.1109, 0.3621, 0.5716], ["H", "4a", 0.1182, 0.1695, 0.6063], ["O", "4a", 0.0473, 0.2585, 0.5076], ["O", "4a", 0.1081, 0.222, 0.04], ["O", "4a", 0.2141, 0.04, 0.7832], ["O", "4a", 0.2188, 0.5156, 0.6766]], "relaxed_in": "r²SCAN+rVV10", "starting_structure": "a calculated one from the Materials Project"}, "ground_state": {"method": "r²SCAN+rVV10", "program": "dft", "energy_above_hull_meV_per_atom": 0, "band_gap_eV": 4.42, "magnetic_order": "none"}, "notes_on_the_results": {"notes": ["With 2% less and more volume (steps of 0.02 in ln V), and the shape and atoms relaxed, the pressure changes by +0.36 and −0.31 GPa, which is a bulk modulus of 16.8 GPa. Each 1% of volume changes a by 0.46%, b by 0.32% and c by 0.22%.", "The r²SCAN+rVV10 gap changes by −7 meV when squeezed and by 0 meV when stretched, so dE/d ln V is 0.17 eV and dE/dP is −10.0 meV per GPa. The two sides differ, so that slope is rough.", "The least direct gap changes by −3 meV when squeezed and by −2 meV when stretched, so its dE/d ln V is 0.04 eV and its dE/dP is −2.4 meV per GPa. The two sides differ, so that slope is rough.", "A slope of under 1 eV in the volume is within the method's error, so even its sign is unsure.", "The remaining notes are on the crystal's structure and ground state.", "Learned potentials relaxed some other structures of this formula and put them higher, and DFT didn't calculate them, so one may still be lower."]}, "run_times": {"this_property": ["r²SCAN+rVV10 relaxation in a fixed cell, 8 runs (32 atoms, 144 k-points): from 12 s (1 step) to 28 s (6 steps) on 16 vCPUs (AMD EPYC), summing to 2.6 min.", "r²SCAN+rVV10 single point with band energies, 3 runs (32 atoms, 36 k-points, bands at 47 k-points): 7 to 15 s each on 16 vCPUs (AMD EPYC), summing to 33 s.", "Together these used 50 vCPU-minutes."]}}